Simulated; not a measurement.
{"formula": "BaAl5", "space_group": "P6/mmm", "property": "orbital make-up of the electronic states", "method": {"name": "r²SCAN, with Löwdin's projections of the states", "program": "our DFT code", "known_error": "In our tests on 61 crystals, our DFT code and VASP agreed within 0.05 eV on a centre and 1 point on a share nine times in ten, but another choice of orbitals often changes a share by 10 to 60% of itself, and typically moves a centre by 0.1 eV, or by 0.3 for an early metal's d and 0.7 for a metal's p."}, "notes": ["Our DFT code projects the states on free atoms' orbitals, made orthogonal by Löwdin's method, and our own script averages over energy, so counts and shares are approximate.", "A shell's centre is the mean energy of the middle 80% of its filled states, over all its element's atoms, and its marks are the means around their 10% and 90% points. Its count includes its share of the bonds, so a formally empty shell has one too.", "Energies are from the Fermi level, and states are counted down to −17 eV. A shell may have gaps between its marks, so its centre is a mean and needn't be a level. Weight in a distant band can pull a mark far out, and the centre too.", "Densities of states are of both spins, and are converged to about 5%, except beside narrow peaks and in dips. Those at the Fermi level are averaged over about 0.1 eV, so beside a steep edge they take in its tail.", "The rest of the states lies in shells that aren't named, such as most elements' outer s, or in no orbital, as between the atoms. Most metals' empty p shells aren't projected on, so their neighbours' counts and shares take in part of that weight.", "The empty d shell of Ba is projected on for the shares, and not for the counts.", "The d shell of Ba is wide enough to take in part of the neighbours' states, so its weight at the Fermi level can be too high.", "These states are calculated without spin–orbit coupling, which would split Ba 5p."], "structure": {"cell": {"a": 5.914, "c": 4.313}, "sites": [["Ba", "1a", 0, 0, 0], ["Al", "2c", "1/3", "2/3", 0], ["Al", "3g", 0.5, 0, 0.5]], "relaxed_in": "r²SCAN", "starting_structure": "a calculated one from the Open Quantum Materials Database"}, "values": {"filled_shells": {"Ba 5p": {"electrons_per_atom": 5.9, "centre_eV": -13.57, "lower_mark_eV": -13.7, "upper_mark_eV": -11.9}, "Al 3p": {"electrons_per_atom": 2.3, "centre_eV": -3.41, "lower_mark_eV": -8.0, "upper_mark_eV": -0.6}}, "states_at_the_fermi_level_per_eV_per_atom": 0.4, "mean_states_per_eV_per_atom_in_ranges_from_the_fermi_level": {"−1.5 to 0 eV": 0.41, "−0.3 to 0 eV": 0.38, "0 to 0.3 eV": 0.42, "0 to 1.5 eV": 0.41}, "shares_at_the_fermi_level_percent": {"Al 3p": 60, "Ba 5d": 15, "the rest": 25}, "states_at_the_fermi_level_per_eV_per_atom_of_its_element": {"Ba 5d": 0.37, "Al 3p": 0.29}}, "ground_state": {"method": "r²SCAN", "program": "our DFT code", "energy_above_hull_meV_per_atom": 76, "magnetic_order": "none"}, "notes_on_the_results": {"notes": ["Within 1.5 eV of the Fermi level the density of states, per eV and atom and averaged over about 0.1 eV, is highest (0.52) at −0.40 eV. Within 1.5 eV of the Fermi level it is lowest (0.29) at +0.40 eV."]}, "run_times": {"this_property": ["Our DFT code, r²SCAN single point with density of states, 2 runs (6 atoms, 392 k-points, 2,535-point k-mesh for the density of states): 13 to 16 s each on 4 vCPUs (AMD EPYC).", "Of these, the runs added for the analysis of the shells (methods run: r²SCAN) used 52 vCPU-seconds.", "Of these, the runs added for the analysis of the Fermi level (methods run: r²SCAN) used 64 vCPU-seconds.", "A calculation may also rest on runs that weren't added for it."]}}